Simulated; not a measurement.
{"formula": "Rb2UOS3", "space_group": "Immm", "property": "refractive index and optical absorption", "method": {"name": "r²SCAN with spin–orbit coupling, by independent particles, with the shift that would give HSE06's gap without the coupling, and without excitons, local fields or phonons", "program": "dft", "known_error": "In our tests it missed 15 measured gaps of compounds of Tl, Pb or Bi by 0.4 eV on average, mostly too low, and eight refractive indices were 4% too high."}, "notes": ["Each transition is smeared by 0.1 eV, which limits how well an onset is placed.", "The remaining notes are on the crystal's structure and ground state.", "With spin–orbit coupling a gap in r²SCAN+rVV10 is usually too narrow, so it needn't be nearer the real one than the gap without."], "caution": "Some of these results are doubtful; see the notes after them.", "values": {"refractive_index_at_long_wavelengths": 2.39, "electronic_permittivity": 5.69, "refractive_index_at_589_nm": 2.57, "refractive_index_at_589_nm_by_polarisation": {"along a": 2.53, "along b": 2.21, "along c": 2.94}, "birefringence_at_long_wavelengths": 0.476, "birefringence_at_589_nm": 0.722, "abbe_number": null, "onset_of_direct_absorption_at_1_per_μm_eV": 1.43, "onset_above_band_gap_eV": 0.08, "onset_of_direct_absorption_at_10_per_μm_eV": 2.28, "direct_absorption_at_589_nm_per_μm": 6.1, "efficiency_of_an_ideal_solar_cell_0.5_μm_thick_by_direct_absorption_percent": 31.2}, "structure": {"cell": {"a": 4.182, "b": 5.269, "c": 16.97}, "sites": [["Rb", "4i", 0, 0, 0.3444], ["U", "2a", 0, 0, 0], ["O", "2b", 0, 0.5, 0.5], ["S", "2d", 0.5, 0, 0.5], ["S", "4i", 0, 0, 0.1462]], "relaxed_in": "r²SCAN+rVV10", "starting_structure": "a calculated one from the Alexandria database"}, "ground_state": {"method": "r²SCAN+rVV10", "program": "dft", "energy_above_hull_meV_per_atom": 44, "magnetic_order": "none"}, "notes_on_the_results": {"notes": ["Every transition is moved up by 0.76 eV, which without the coupling would make the least direct gap 1.69 eV, as in HSE06. The coupling narrows r²SCAN's least direct gap by 0.34 eV, to 0.58 eV, which the shift makes 1.35 eV. It narrows r²SCAN's band gap by 0.34 eV, and the same change turns the 1.69 eV in HSE06 into 1.35 eV.", "The absorption at 589 nm is rough: near that height above the edge, a sum on this k-mesh without the coupling is up to 40% off the converged absorption. The absorption that is given below without the coupling is the converged one.", "Some polarisation reaches 1 per μm at 1.39 eV, and at 1.99 eV all of them do, a spread of 0.60 eV. By axis, it is first reached at 1.99 eV along a, 1.39 eV along b and 1.59 eV along c.", "Up to 8 eV, the mean ε₂, smoothed by 0.1 eV, has 5 peaks, of which the lowest in energy and the most prominent are 2.3 at 1.8 eV, 3.7 at 3.2 eV, 4.7 at 5.5 eV and 3.5 at 7.2 eV.", "Light of 589 nm lies above the direct gap, so the index there is the real part of a complex one, which we haven't tested and which can change fast with the wavelength. The mean index rises by 0.0552 from 656 to 486 nm, for an Abbe number of 28.6, which doesn't count, since the crystal absorbs at or near those wavelengths.", "Sunlight (AM1.5G) offers 34.9 mA/cm² above the band gap of 1.35 eV, of which a film 500 nm thick on a mirror, with no reflection at its front, absorbs 32.3. With only the radiative loss of a perfect absorber with that gap, a film's efficiency would be 31.2%. That is as uncertain as the absorption near the edge.", "Without the coupling, by the same functional and shift, absorption would reach 1 per μm at 1.69 eV, which is at its band gap of 1.69 eV; the spread between polarisations would be 0.56 eV; at 589 nm the absorption would be 17 per μm and the index 2.65; a film's efficiency would be 29.1%.", "With an empty 5f shell, the real absorption can begin far under HSE06's gap. UO₃'s begins about 1 eV under it (Wei et al., Chem. Sci. 16, 6744, 2025), and uranyl salts absorb from 2.5 eV (Skrodzki et al., Sci. Rep. 8, 11629, 2018), though our HSE06 gives UO₂F₂ a gap of 5.0 eV. The shift exceeds the unshifted direct gap with the coupling, so the strength of the absorption near the edge is uncertain. r²SCAN misplaces the f levels of uranium, so the transitions from or to them are unreliable.", "The remaining notes are on the crystal's structure and ground state.", "At its size, the gap in r²SCAN+rVV10 is typically 20 to 40% too narrow, by our tests, and can be under half the real one."]}, "run_times": {"this_property": ["r²SCAN single point, 2 runs (7 atoms): 6 s (64 k-points) and 21 s (240 k-points) on 4 vCPUs.", "r²SCAN single point with band energies, 2 runs (7 atoms, 120 k-points): 16 s (bands at 5 k-points) and 25 s (bands at 121 k-points) on 4 vCPUs (Intel Xeon).", "HSE06 single point with band energies (7 atoms, 100 k-points, bands at 3 k-points): 45 s on 16 vCPUs (AMD EPYC).", "r²SCAN+SOC single point with band energies (7 atoms, 80 k-points, with a search for the band edges over many further k-points): 9 s on 16 vCPUs (Intel Xeon).", "r²SCAN+SOC ground state and band symmetries (7 atoms, 6×6×6 k-mesh): 32 s on 16 vCPUs (Intel Xeon).", "r²SCAN+SOC single point with independent-particle optics (7 atoms, 243 k-points, 6,561-point k-mesh for the optics, 94 empty bands): 23 min on 32 vCPUs (Intel Xeon).", "r²SCAN single point with independent-particle optics (7 atoms, 243 k-points, 6,561-point k-mesh for the optics, 75 bands): 26 s on 16 vCPUs (AMD EPYC).", "r²SCAN single point with independent-particle optics (7 atoms, 240 k-points, 120-point k-mesh for the optics, 75 bands, k·p interpolation between the k-points): 70 s on 4 vCPUs (Intel Xeon).", "Together these used 13 vCPU-hours."]}}